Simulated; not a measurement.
{"formula": "Pb2AsAt", "space_group": "R-3m", "property": "band gap", "method": {"name": "HSE06, without phonons or spin–orbit coupling, but for the values that name the coupling", "program": "dft", "known_error": "In our tests HSE06 closed several narrow gaps, of up to 0.3 eV, and an optical one of 0.75 eV. A zero can also be false where the real crystal has a lower symmetry."}, "notes": ["The calculation keeps the crystal's symmetry, so it could miss a gap that needs orbitals or charges to order, or atoms to pair.", "The remaining notes are on the crystal's structure and ground state.", "Nearly all the compounds of At from which the hull is built are copies of like elements' compounds, so a missing competing phase is likelier than usual.", "Spin–orbit coupling, left out unless a result names it, is strong in At. In our r²SCAN tests it raised four astatides' formation energies by 0.2 eV per At atom, lowered KAtF₄'s by as much, and narrowed the astatides' gaps by up to 0.9 eV."], "structure": {"cell": {"a": 4.42, "c": 23.668}, "sites": [["Pb", "6c", 0, 0, 0.2686], ["As", "3a", 0, 0, 0], ["At", "3b", 0, 0, 0.5]], "relaxed_in": "r²SCAN+rVV10", "starting_structure": "a guess, made by putting other elements into another crystal's structure, with its cell estimated from like compounds, by learned potentials and a fit to DFT's volumes"}, "values": {"band_gap_eV": 0.0, "band_gap_with_spin_orbit_eV": 0.0}, "ground_state": {"method": "r²SCAN+rVV10", "program": "dft", "energy_above_hull_meV_per_atom": 0, "band_gap_eV": 0.0, "band_gap_with_spin_orbit_eV": 0.0, "magnetic_order": "none"}, "notes_on_the_results": {"notes": ["The valence and conduction bands overlap, by at least 0.28 eV.", "When HSE06 is made self-consistent with spin–orbit coupling, any gap is still under 0.05 eV.", "The remaining notes are on the crystal's structure and ground state.", "Spin–orbit coupling takes the ground state's density of states at the Fermi level from 0.05 to 0.07 per eV per atom."]}, "run_times": {"this_property": ["HSE06 single point with band energies (4 atoms, 108 k-points, bands at 3 k-points): 40 s on 16 vCPUs (Intel Xeon).", "HSE06+SOC single point with band energies (4 atoms, 108 k-points, bands at 3 k-points): 3.5 min on 16 vCPUs (Intel Xeon).", "Together these used 66 vCPU-minutes."]}}